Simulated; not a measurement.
{"formula": "Fe2NiPt", "space_group": "Pmmm", "property": "Bader charges", "method": {"name": "r²SCAN, with Bader's analysis of the density", "program": "our DFT code", "known_error": "In our tests on over 100 crystals, our DFT code's and VASP's mean charges of an element differed by 0.01 e in the median, and by about 0.3 e at most, in perchlorates, where our DFT code's match a calculation with all the electrons."}, "notes": ["A Bader charge is not an oxidation state: in a salt it's usually smaller, and in an alloy it also counts how the atoms share the space.", "Our own script averages the atoms' charges, and gives any maximum of the density on a bond between two like atoms of a non-metal or metalloid to those atoms.", "Electrons between the atoms, as in an electride, count as an atom's unless the density has a maximum there.", "The values leave out spin–orbit coupling.", "The remaining notes are on the crystal's structure and ground state.", "r²SCAN puts the magnetic metals Cr, Fe and Co too low in energy beside many of their compounds, so one that has been made can seem unstable, most of all where that element is among its competing phases.", "r²SCAN can give a metal moments that are too large, or that the real one lacks, and can choose the wrong order."], "structure": {"cell": {"a": 2.663, "b": 3.624, "c": 5.236}, "sites": [["Fe", "2q", 0, 0, 0.2332], ["Ni", "1f", 0.5, 0.5, 0], ["Pt", "1h", 0.5, 0.5, 0.5]], "relaxed_in": "r²SCAN", "starting_structure": "a calculated one from the Alexandria database"}, "values": {"mean_charges_e": {"Fe": 0.55, "Ni": -0.18, "Pt": -0.92}, "mean_basin_volumes_Å3": {"Fe": 10.5, "Ni": 11.8, "Pt": 17.8}}, "ground_state": {"method": "r²SCAN", "program": "our DFT code", "energy_above_hull_meV_per_atom": 28, "magnetic_order": "ferromagnetic"}, "notes_on_the_results": {"notes": ["The remaining notes are on the crystal's structure and ground state.", "The crystal lies 28 meV per atom above another structure of this formula, one from Alexandria in space group P4/mmm."]}, "run_times": {"this_property": ["Our DFT code, r²SCAN single point with Bader charges (4 atoms, 3,978 k-points, spin-polarised): 59 s on 16 vCPUs (Intel Xeon)."]}}